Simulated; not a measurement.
{"formula": "PdBe4Al", "space_group": "F-43m", "property": "electric field gradients and quadrupole couplings", "method": {"name": "r²SCAN", "program": "dft", "known_error": "In our tests on 74 crystals, 83 quadrupole couplings of various elements lay typically 10% from the measured ones, and within 25% four times in five, though small ones can be far off."}, "notes": ["The gradients are for atoms at rest. Vzz is the tensor's principal value of largest size. A coupling is the size of eQVzz/h, for the isotope's tabulated quadrupole moment Q (Stone, IAEA, INDC(NDS)-0833, 2021)."], "values": {"sites": {"Pd": {"Vzz_1e21_V_per_m2": 0.0}, "Be": {"Vzz_1e21_V_per_m2": -0.35, "asymmetry": 0.0, "Vzz_axis": "along ⟨111⟩", "isotope": "9Be", "quadrupole_coupling_size_MHz": 0.454, "highest_NQR_line_MHz": 0.227}, "Al": {"Vzz_1e21_V_per_m2": 0.0}}}, "structure": {"cell": {"a": 6.188}, "sites": [["Pd", "4a", 0, 0, 0], ["Be", "16e", 0.6256, 0.6256, 0.6256], ["Al", "4c", 0.25, 0.25, 0.25]], "relaxed_in": "r²SCAN", "starting_structure": "a calculated one from the Open Quantum Materials Database"}, "ground_state": {"method": "r²SCAN", "program": "dft", "energy_above_hull_meV_per_atom": 0, "magnetic_order": "none"}, "notes_on_the_results": {"notes": ["Among the atoms of Be, Vzz lies along 4 different directions."]}, "run_times": {"this_property": ["r²SCAN single point with electric field gradients, 2 runs (6 atoms): 4 s (15×15×15 k-mesh) and 12 s (19×19×19 k-mesh) on 4 vCPUs."]}}